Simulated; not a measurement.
{"formula": "TiCoIrZn", "space_group": "F-43m", "property": "plasma frequency and Fermi velocity", "method": {"name": "r²SCAN", "program": "The DFT code and BoltzTraP2 26.3.1", "known_error": "In our tests on 28 metals, its plasma frequencies missed the measured ones by 13% in the median and were mostly too high, most of all in the magnets Fe and FeSn, at 1.7 and 2.6 times the measured."}, "notes": ["BoltzTraP2 interpolated the bands from 625 irreducible k-points. The sums over the Fermi surface are at 300 K, without spin–orbit coupling, averaged over magnetic domains. The plasma frequency is Drude's, unscreened. All electrons are taken to have one mean free path λ, which isn't calculated. Correlations that make electrons heavier are left out.", "These are the figures of the magnetic order that is given, and can change much with that order.", "The remaining notes are on the crystal's structure and ground state.", "r²SCAN can give a metal moments that are too large, or that the real one lacks, and can choose the wrong order."], "caution": "The crystal's structure or ground state is in some doubt; see the notes after the results.", "structure": {"cell": {"a": 5.968}, "sites": [["Ti", "4a", 0, 0, 0], ["Co", "4c", 0.25, 0.25, 0.25], ["Ir", "4d", 0.75, 0.75, 0.75], ["Zn", "4b", 0.5, 0.5, 0.5]], "relaxed_in": "r²SCAN", "starting_structure": "a calculated one from the Open Quantum Materials Database"}, "values": {"plasma_frequency_eV": 2.63, "rms_fermi_velocity_1e5_m_per_s": 3.64, "resistivity_times_mean_free_path_1e-16_ohm_m2": 28.1}, "ground_state": {"method": "r²SCAN", "program": "dft", "energy_above_hull_meV_per_atom": 0, "magnetic_order": "antiferromagnetic"}, "notes_on_the_results": {"notes": ["On their own k-mesh, these sums have 0.27 states per eV and atom at the Fermi level.", "The remaining notes are on the crystal's structure and ground state.", "In its magnetic order, a distortion strains the crystal by up to 0.7%, which is averaged out in the structure that is given."]}, "run_times": {"this_property": ["r²SCAN single point with band energies, 8 runs (16 atoms, 1,024 k-points, spin-polarised): from 73 s (bands at 100 k-points) to 2.5 min (bands at 320 k-points) on 16 vCPUs (AMD EPYC), summing to 15 min.", "BoltzTraP2, band interpolation and Boltzmann transport, 4 runs (16 atoms, 20 bands): from 8 s (46 irreducible k-points) to 13 s (625 irreducible k-points) on 4 vCPUs (AMD EPYC), summing to 37 s.", "Together these used 3.9 vCPU-hours."]}}